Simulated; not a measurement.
{"title": "The residual resistivity of amorphous Ti36W24N40", "composition, at.%": {"Ti": 35.7, "W": 24.3, "N": 40.0}, "series": ["The residual resistivity of amorphous Ti–W–N with Ti:W about 3:2", "The residual resistivity of amorphous Ti–W–N with about 40 at.% N"], "method": "The Kubo–Greenwood formula, summed by our own script on the levels and velocities of plane-wave PAW DFT in VASP 6.6.1, in r²SCAN, PBEsol and LDA, all on structures that PBEsol relaxed at 520 eV on 2×2×2 k-points. Each method has one self-consistent run on each cell, on 8 other inequivalent k-points, at 400 eV, with a Gaussian smearing of 0.1 eV and the PBE PAW datasets N, Ti_pv and W. The runs have no spin, and no moments were tried. A periodic cell conducts perfectly by itself, so each one's conductivity, as a mean over directions, was summed with an added scattering rate η of 0.1 to 0.5 eV (a Lorentzian's half width), and fitted to 1/(ρ + aη) + cη. The result is the cells' mean ρ, and the extrapolation is our own. The atoms are at rest, so it leaves out phonons, as well as grain boundaries, surfaces, spin–orbit coupling and localisation beyond the cell.", "structures found by": "Three glasses of 140 atoms in a cube were quenched on the learned potential PET-MAD-XS, which has no spin, with every mass set to 40 u. Each random packing was held at 4200 K for 4 ps, cooled to 1260 K at a fixed volume, in 5 or 20 ps, and then further at zero pressure. The learned potential PET-MAD relaxed its atoms, and PBEsol then relaxed those and its volume. That is a far faster quench than any real one, and a deposited film may be less dense, differently ordered, partly crystalline or of several phases.", "our tests": "We haven't tested the size of the glass's cell, or the speed of its quench.", "lab check": "This method missed its lab check on glasses. r²SCAN (or PBEsol, for one with moments) was off by a factor of 1.5 on average, where our limit for passing is 1.35, against the measured resistivities of 14 amorphous alloys of transition metals with Si, Al or N. It was too low for 12 of them, and sevenfold too low for the richest in Si. It also put two of Ti with Si in the wrong order, among three pairs that differ only in composition. All were of two elements, only one had N, and none had Cu, Ru, Rh, Ir, B, C, O or two transition metals.", "doubts": ["Some of these results are doubtful; see the notes after them."], "results": {"r²SCAN": {"the residual resistivity, in µΩ·cm": 232, "the same from each cell alone, µΩ·cm": [233, 257, 206], "the same from η of 0.2 to 0.6 eV, µΩ·cm": 230, "states at the Fermi level, per eV and atom": 0.44}, "PBEsol": {"the residual resistivity, in µΩ·cm": 216, "the same from each cell alone, µΩ·cm": [217, 235, 197], "the same from η of 0.2 to 0.6 eV, µΩ·cm": 215, "states at the Fermi level, per eV and atom": 0.48}, "LDA": {"the residual resistivity, in µΩ·cm": 213, "the same from each cell alone, µΩ·cm": [214, 231, 195], "the same from η of 0.2 to 0.6 eV, µΩ·cm": 212, "states at the Fermi level, per eV and atom": 0.49}}, "the methods' range, as % of their mean": 9, "each element's rough share of the states at the Fermi level within the atoms' spheres, in r²SCAN, %": {"Ti": 54, "W": 39, "N": 7}, "the relaxed cells, in PBEsol": {"density, g/cm³": 9.4, "shortest and typical distance from an atom of the first element to the nearest of the second, Å": {"W–W": [2.46, 2.61], "W–Ti": [2.55, 2.74], "W–N": [1.9, 2.04], "Ti–Ti": [2.57, 2.78], "Ti–N": [1.86, 1.99], "N–N": [2.43, 2.69]}}, "the first cell": {"vectors, Å": [[11.847, 0.0, 0.0], [0.0, 11.847, 0.0], [0.0, 0.0, 11.847]], "atoms, Å": [["N", 8.86, 11.54, 4.62], ["N", 4.64, 2.93, 7.39], ["N", 7.36, 2.0, 7.25], ["N", 5.81, 7.51, 5.96], ["N", 8.2, 4.05, 8.63], ["N", 4.14, 10.89, 1.19], ["N", 6.6, 6.08, 0.03], ["N", 6.35, 0.9, 4.87], ["N", 11.68, 0.04, 4.36], ["N", 2.68, 11.6, 3.6], ["N", 8.24, 6.03, 2.43], ["N", 6.42, 8.35, 1.78], ["N", 6.31, 7.09, 9.63], ["N", 0.92, 2.53, 3.84], ["N", 3.51, 7.81, 10.46], ["N", 2.37, 2.97, 1.62], ["N", 6.27, 11.47, 7.49], ["N", 1.67, 9.72, 1.44], ["N", 7.21, 9.41, 9.91], ["N", 0.59, 7.23, 0.62], ["N", 3.58, 7.89, 1.49], ["N", 9.56, 1.64, 1.89], ["N", 7.87, 10.06, 0.47], ["N", 0.83, 0.53, 1.63], ["N", 3.55, 0.47, 6.18], ["N", 3.75, 6.25, 7.03], ["N", 5.38, 2.47, 11.69], ["N", 10.35, 11.05, 11.64], ["N", 1.28, 6.1, 10.27], ["N", 8.33, 0.32, 10.6], ["N", 10.04, 8.71, 2.58], ["N", 0.38, 3.73, 11.5], ["N", 7.25, 0.14, 2.34], ["N", 1.98, 5.62, 2.4], ["N", 1.43, 10.11, 10.58], ["N", 9.35, 2.68, 5.41], ["N", 1.52, 2.3, 6.44], ["N", 3.59, 8.57, 4.48], ["N", 6.49, 3.33, 2.48], ["N", 9.08, 7.54, 0.22], ["N", 10.72, 8.86, 9.81], ["N", 0.0, 9.47, 4.11], ["N", 4.24, 5.06, 0.64], ["N", 7.6, 8.9, 4.38], ["N", 10.62, 4.85, 1.55], ["N", 2.68, 1.0, 11.68], ["N", 4.54, 1.5, 3.0], ["N", 3.96, 3.76, 4.37], ["N", 5.05, 6.17, 3.43], ["N", 5.46, 4.67, 9.12], ["N", 5.87, 0.8, 9.97], ["N", 4.43, 10.42, 10.46], ["N", 4.16, 9.75, 7.74], ["N", 8.15, 3.85, 11.56], ["N", 6.48, 4.34, 5.3], ["N", 5.24, 10.27, 3.53], ["Ti", 8.36, 1.39, 3.45], ["Ti", 9.73, 9.38, 0.71], ["Ti", 7.48, 0.69, 8.77], ["Ti", 1.83, 0.49, 9.89], ["Ti", 0.41, 10.91, 0.22], ["Ti", 7.23, 8.09, 11.63], ["Ti", 3.84, 8.22, 6.48], ["Ti", 8.67, 0.14, 0.81], ["Ti", 6.86, 5.12, 3.35], ["Ti", 3.54, 3.22, 11.84], ["Ti", 5.67, 2.76, 4.18], ["Ti", 6.2, 4.19, 0.67], ["Ti", 4.77, 6.03, 10.61], ["Ti", 5.22, 8.76, 9.51], ["Ti", 9.26, 2.64, 7.56], ["Ti", 4.44, 0.11, 4.36], ["Ti", 3.01, 0.89, 1.95], ["Ti", 3.54, 4.38, 2.47], ["Ti", 7.2, 5.31, 9.98], ["Ti", 7.84, 7.26, 5.7], ["Ti", 9.13, 10.16, 10.03], ["Ti", 2.54, 6.44, 0.47], ["Ti", 5.94, 1.55, 1.68], ["Ti", 5.42, 1.32, 6.7], ["Ti", 10.22, 3.08, 0.64], ["Ti", 2.66, 6.78, 8.93], ["Ti", 5.61, 8.29, 4.12], ["Ti", 10.21, 10.58, 3.56], ["Ti", 2.13, 3.63, 4.98], ["Ti", 11.61, 5.54, 11.65], ["Ti", 7.02, 10.81, 4.03], ["Ti", 8.78, 5.61, 0.61], ["Ti", 7.72, 0.27, 6.22], ["Ti", 6.66, 10.94, 10.85], ["Ti", 11.36, 1.45, 2.81], ["Ti", 4.77, 5.37, 5.26], ["Ti", 6.58, 3.85, 7.44], ["Ti", 3.19, 9.39, 0.06], ["Ti", 0.57, 8.04, 10.59], ["Ti", 2.74, 9.46, 9.25], ["Ti", 7.3, 2.05, 11.06], ["Ti", 8.19, 7.95, 2.64], ["Ti", 3.41, 9.75, 2.74], ["Ti", 1.58, 0.84, 5.05], ["Ti", 4.66, 11.49, 8.72], ["Ti", 3.2, 6.99, 3.23], ["Ti", 6.09, 10.35, 1.57], ["Ti", 11.66, 5.86, 8.77], ["Ti", 5.31, 6.75, 1.5], ["Ti", 3.73, 4.51, 8.0], ["W", 2.95, 1.7, 7.79], ["W", 11.78, 10.44, 6.03], ["W", 10.25, 8.31, 7.64], ["W", 8.91, 5.77, 7.78], ["W", 8.84, 9.7, 5.86], ["W", 7.73, 8.18, 8.45], ["W", 0.19, 8.42, 2.04], ["W", 1.87, 5.99, 6.28], ["W", 2.29, 10.9, 7.14], ["W", 9.83, 11.37, 7.74], ["W", 0.6, 4.02, 2.44], ["W", 1.63, 8.57, 4.8], ["W", 4.51, 0.43, 11.5], ["W", 0.96, 10.89, 2.95], ["W", 0.23, 1.07, 7.63], ["W", 8.5, 4.41, 5.39], ["W", 9.58, 4.28, 10.03], ["W", 4.94, 2.57, 9.49], ["W", 5.66, 6.51, 7.78], ["W", 10.31, 0.95, 5.45], ["W", 9.76, 7.14, 10.2], ["W", 0.74, 6.22, 3.98], ["W", 1.94, 4.21, 10.03], ["W", 0.05, 10.26, 8.87], ["W", 11.63, 2.78, 9.68], ["W", 10.57, 7.98, 4.5], ["W", 10.33, 0.64, 10.08], ["W", 10.85, 5.87, 6.16], ["W", 1.03, 2.02, 0.28], ["W", 11.13, 3.59, 4.81], ["W", 0.97, 8.22, 7.35], ["W", 6.14, 9.53, 6.97], ["W", 9.92, 5.5, 3.42], ["W", 0.84, 3.87, 7.45]]}, "notes_on_the_results": {"doubts": ["Its elements have begun to part, on the scale of the whole cell, so the value may depend on the cell's size.", "A glass began to crystallise in its first quench, and was cooled again faster."]}, "run_times": ["melting and quenching, on the learned potential PET-MAD-XS, 3 runs (140 atoms): 1,600 to 1,959 s each on 4 vCPUs (AMD EPYC).", "relaxations with the learned potential PET-MAD, and not DFT, 3 runs (140 atoms): 27 to 40 s each on 4 vCPUs (Intel Xeon).", "PBEsol relaxation, in VASP, 6 runs (140 atoms): 353 to 3,585 s each on 32 vCPUs (AMD EPYC, Intel Xeon).", "r²SCAN single point with optical matrix elements, in VASP, 3 runs (140 atoms): 869 to 1,753 s each on 32 vCPUs (AMD EPYC).", "PBEsol single point with optical matrix elements, in VASP, 3 runs (140 atoms): 735 to 2,220 s each on 32 vCPUs (AMD EPYC, Intel Xeon).", "LDA single point with optical matrix elements, in VASP, 3 runs (140 atoms): 1,051 to 1,559 s each on 32 vCPUs (AMD EPYC)."]}